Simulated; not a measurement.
{"formula": "Mn4Rh5Zn", "space_group": "P4/mmm", "property": "Bader charges", "method": {"name": "r²SCAN, with Bader's analysis of the density", "program": "our DFT code", "known_error": "In our tests on over 100 crystals, our DFT code's and VASP's mean charges of an element differed by 0.01 e in the median, and by about 0.3 e at most, in perchlorates, where our DFT code's match a calculation with all the electrons."}, "notes": ["Sites are numbered by element in the order of the structure's list, and are given only where an element's atoms differ by 0.05 e or more.", "A Bader charge is not an oxidation state: in a salt it's usually smaller, and in an alloy it also counts how the atoms share the space.", "Our own script averages the atoms' charges, and gives any maximum of the density on a bond between two like atoms of a non-metal or metalloid to those atoms.", "Electrons between the atoms, as in an electride, count as an atom's unless the density has a maximum there.", "The remaining notes are on the crystal's structure and ground state.", "r²SCAN can give a metal moments that are too large, or that the real one lacks, and can choose the wrong order.", "r²SCAN's large moments on Mn made several metals' volumes over 5% too large in our tests."], "structure": {"cell": {"a": 3.028, "c": 14.973}, "sites": [["Mn", "2g", 0, 0, 0.1009], ["Mn", "2g", 0, 0, 0.3022], ["Rh", "1c", 0.5, 0.5, 0], ["Rh", "2h", 0.5, 0.5, 0.2008], ["Rh", "2h", 0.5, 0.5, 0.4015], ["Zn", "1b", 0, 0, 0.5]], "relaxed_in": "r²SCAN", "starting_structure": "a calculated one from the Alexandria database"}, "values": {"mean_charges_e": {"Mn": 0.82, "Rh": -0.74, "Zn": 0.42}, "charges_of_unlike_sites_e": {"Rh1": -0.8, "Rh2": -0.8, "Rh3": -0.65}, "mean_basin_volumes_Å3": {"Mn": 10.3, "Rh": 17.1, "Zn": 10.7}}, "ground_state": {"method": "r²SCAN", "program": "our DFT code", "energy_above_hull_meV_per_atom": 3, "magnetic_order": "antiferromagnetic"}, "run_times": {"this_property": ["Our DFT code, r²SCAN single point with Bader charges (20 atoms, 324 k-points, spin-polarised): 64 s on 16 vCPUs (AMD EPYC)."]}}